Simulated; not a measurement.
{"formula": "Zr(SeO4)2", "space_group": "Pnma", "property": "Bader charges", "method": {"name": "r²SCAN, with Bader's analysis of the density", "program": "our DFT code", "known_error": "In our tests on over 100 crystals, our DFT code's and VASP's mean charges of an element differed by 0.01 e in the median, and by about 0.3 e at most, in perchlorates, where our DFT code's match a calculation with all the electrons."}, "notes": ["Sites are numbered by element in the order of the structure's list, and are given only where an element's atoms differ by 0.05 e or more.", "A Bader charge is not an oxidation state: in a salt it's usually smaller, and in an alloy it also counts how the atoms share the space.", "Our own script averages the atoms' charges, and gives any maximum of the density on a bond between two like atoms of a non-metal or metalloid to those atoms.", "The remaining notes are on the crystal's structure and ground state.", "The gap in r²SCAN is typically 20 to 30% too narrow, by our tests."], "values": {"mean_charges_e": {"Zr": 2.83, "Se": 3.09, "O": -1.13}, "charges_of_unlike_sites_e": {"O1": -1.15, "O2": -1.02, "O3": -1.09, "O4": -1.12, "O5": -1.15, "O6": -1.16}, "mean_basin_volumes_Å3": {"Zr": 10.1, "Se": 8.0, "O": 14.8}}, "structure": {"cell": {"a": 8.917, "b": 5.684, "c": 11.428}, "sites": [["Zr", "4c", 0.2437, 0.25, 0.105], ["Se", "4c", 0.0005, 0.25, 0.8457], ["Se", "4c", 0.1494, 0.25, 0.4064], ["O", "4c", 0.0611, 0.25, 0.9816], ["O", "4c", 0.1238, 0.25, 0.745], ["O", "4c", 0.2752, 0.25, 0.3021], ["O", "4c", 0.4783, 0.25, 0.1464], ["O", "8d", 0.113, 0.5213, 0.168], ["O", "8d", 0.1708, 0.0129, 0.4858]], "relaxed_in": "r²SCAN", "starting_structure": "a calculated one from the Open Quantum Materials Database"}, "ground_state": {"method": "r²SCAN", "program": "our DFT code", "energy_above_hull_meV_per_atom": 31, "magnetic_order": "none"}, "run_times": {"this_property": ["Our DFT code, r²SCAN single point with Bader charges (44 atoms, 80 k-points): 78 s on 16 vCPUs (Intel Xeon)."]}}